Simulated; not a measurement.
{"film": "amorphous In–Sb oxide (In:Sb = 5:1)", "atoms_in_a_cell": {"In": 50, "Sb": 10, "O": 100}, "method": "Plane-wave PAW calculations in our DFT code, on periodic amorphous cells of 52 to 72 metal atoms, which a learned potential quenched and r²SCAN relaxed. The other methods are single points there, and the nuclei are at rest. DD-PBE0 has 1/ε∞ of exact exchange, and HISS is a double range-separated hybrid. DD-RSH-CAM has Thomas and Fermi's range here, counting any filled outer d shells, which isn't fitted to ε(q) as the published method's is. In the gaps that share is 0.25 and that range 1.27 Å⁻¹, while for ε∞ DD-PBE0's share is 1.11 over r²SCAN's ε∞ of the cell. The structures are from the one k-point (¼, ¼, ¼), and the levels and masses from a 2×2×2 mesh that includes Γ. Permittivities are by perturbation theory, with the field on a shifted 2×2×2 mesh in r²SCAN, and at that one k-point in DD-PBE0, which lowered a hybrid's ε∞ by 1% in a cell of InGaZnO₄. The middle of the smooth cutoff is at 540 eV, or 510 in the hybrids and 570 in TASK, and the ageing's trials were at 330.", "film's_making": "The film is modelled by 6 cubic and periodic cells of 160 atoms, with no surface and no hydrogen of their own. They're fully oxidised (In at +3, Sb at +5), so no cation dopes them, and they have no carriers. A learned potential cooled each from a melt, at 30 K/ps from 1,900 to 700 K, at no pressure. Its cations began mixed at random, and cells so small can't show whether they would separate. 4 more of this film's cells were dropped for an O–O bond. r²SCAN relaxed the cells to zero pressure, though a cube keeps a shear stress, mostly of 1 to 2 GPa, and aged them: it put a vacancy (neutral, and +2) or a proton at each O, or a hydride beside each metal atom, relaxed, undid that and relaxed again, and kept forms that were over 0.04 eV lower with no O–O or metal–metal bond. A wider search can still find lower ones. A sputtered or ALD film isn't made so, and its structure may differ.", "definitions": "The gap is from the highest filled level to the lowest empty one. The former is a localised tail state, so it isn't a Tauc gap. An edge's zero is the electrostatic potential within 0.5 Å of the O nuclei, less the free atom's, as a mean. It depends on the PAW datasets, so only changes between films in one method mean anything. Those aren't band offsets, since the zero moves with O's neighbours, as a core level does. The mass is the mean of three at the conduction band's minimum, with no carriers. The ions' part is harmonic and at fixed strain, and one soft mode can raise it greatly, so a film's is its cells' median. A metal atom is bonded to each O within 2.65 Å for In and 2.55 Å for Sb. The number of atoms that a state is spread over is the inverse of the sum of their shares' squares. Bragg strength is the mean of the three largest |⟨exp(ik·r)⟩|², and crystal-like atoms are counted by Steinhardt's q₆, each for the more ordered of the cations and the anions. A cell that passed 0.35 or 25% was dropped.", "known_errors": "The following tests are of the same methods in amorphous In–Ga–Zn oxides, and not in this film. In one cell of InGaZnO₄, Γ alone gave gaps within 0.05 eV (1.1%) of this mesh's in r²SCAN, TASK, HSE06, PBE0, DD-RSH-CAM and G₀W₀, and finer meshes raised r²SCAN's ε∞ by 0.4%. G₀W₀'s gap there, at Γ, was 21% wider from HSE06 than from r²SCAN. Before any ageing, eight cells of InGaZnO₄ that were three times as large had mean gaps at Γ 11 ± 4% narrower in r²SCAN and 7 ± 2% in HSE06 than eight of 168 atoms (with standard errors). So the gap isn't converged in size, probably since a larger cell holds a deeper tail state. In r²SCAN those cells were 1.3 ± 0.8% denser, and their mean bonds 0.1 to 0.2% longer. For ten cells drawn at random across the films, r²SCAN in VASP (at 600 eV, with its own PAW datasets) gave gaps at Γ 1.2 to 2.7% narrower than our DFT code's, and pressures of 0.8 to 1.1 GPa, which our DFT code's stiffnesses turn into 0.8 to 1.2% more volume. With harder datasets, at 750 eV and Γ alone, one of them had −0.6 GPa.", "lab_check": "Measured amorphous oxides with Sn, Si or Mg were compared with the nearest of our films, or with a mean of two. Films with W, Al, Hf or any other added cation weren't checked, nor were any masses, edges or permittivities. Four densities, of In–Si and In–Sn oxides, were 7.2% off in r²SCAN (root mean square), and their changes by 60% of the measured ones, which misses our bars of 5 and 50%. In–Si's three were 5 to 9% too high and In–Sn's 4% too low, but they were measured in different ways. With no bar set, ours were 16 and 21% denser than an ALD Sn–Zn oxide and SnO₂ from solution. The peaks of nine In–O, Sn–O and Zn–O bond lengths were 0.8% off (root mean square), within our bar of 2%. Against six measured gaps of oxides with Sn or Mg, HSE06's were 17 to 45% too narrow (31% on average), which misses our bar of 15%, r²SCAN's 63% and TASK's 36%, while DD-RSH-CAM's were on average 18% too wide. HISS's and DD-PBE0's were 12 and 15% off, either way (root mean squares). No method gave the changes from film to film better than guessing none, though the papers' ways of reading a gap differ by about as much as their films do. A measured gap is an extrapolated onset, which leaves out the tail states that set these.", "cell": 1, "structure_in_r²SCAN": {"cube's_side_Å": 12.8477, "positions_Å": ["In 2.914 7.773 2.582", "In 5.302 4.013 9.281", "In 6.971 1.895 1.906", "In 7.005 2.114 7.065", "In 5.469 5.936 6.720", "In 11.914 4.099 5.950", "In 1.850 11.854 5.257", "In 9.165 0.059 12.106", "In 12.769 11.190 10.986", "In 5.263 0.823 12.369", "In 9.260 2.663 4.392", "In 8.657 4.764 7.587", "In 9.671 9.727 8.469", "In 9.762 0.684 8.083", "In 11.746 4.968 9.495", "In 8.515 7.470 1.104", "In 10.088 4.048 0.844", "In 2.684 8.285 5.904", "In 11.733 7.302 6.270", "In 2.804 5.174 4.535", "In 5.769 12.611 4.744", "In 12.038 10.329 5.388", "In 1.701 5.755 7.737", "In 3.663 11.512 10.157", "In 0.446 0.328 8.198", "In 1.946 2.461 6.248", "In 5.982 5.822 3.220", "In 7.309 9.473 10.773", "In 2.434 2.413 10.490", "In 9.941 9.018 3.439", "In 5.916 9.953 7.686", "In 6.843 12.695 9.374", "In 8.877 3.019 10.316", "In 6.703 10.952 0.756", "In 4.156 4.260 1.064", "In 2.570 9.152 12.201", "In 0.584 9.409 8.199", "In 12.813 6.770 3.211", "In 11.717 0.615 1.366", "In 8.462 11.318 6.070", "In 1.978 0.035 0.065", "In 5.273 2.876 4.393", "In 1.913 1.919 2.996", "In 2.362 5.735 10.944", "In 5.796 9.384 4.260", "In 9.677 5.725 4.083", "In 9.299 6.724 10.953", "In 10.112 10.256 0.277", "In 7.075 4.300 12.477", "In 9.423 12.380 3.207", "Sb 12.306 8.049 11.684", "Sb 7.875 7.731 5.780", "Sb 11.936 1.010 5.154", "Sb 5.508 7.528 12.774", "Sb 4.078 0.875 7.874", "Sb 4.216 7.851 9.319", "Sb 0.846 3.950 0.867", "Sb 3.831 11.575 2.337", "Sb 12.211 1.792 10.874", "Sb 0.412 10.193 1.944", "O 8.184 10.898 12.094", "O 0.460 0.308 11.474", "O 2.454 7.065 9.285", "O 5.663 1.672 8.833", "O 7.256 2.533 5.060", "O 7.716 0.174 7.404", "O 10.560 8.227 12.526", "O 2.272 5.059 0.035", "O 10.779 11.389 11.518", "O 7.001 3.965 10.463", "O 2.236 11.181 11.714", "O 9.455 5.159 9.533", "O 9.977 11.515 7.556", "O 0.822 11.308 9.038", "O 3.898 5.833 2.667", "O 11.661 5.504 7.496", "O 11.912 8.467 4.426", "O 5.972 8.643 9.343", "O 11.442 0.597 9.382", "O 10.098 0.996 5.856", "O 3.759 8.046 0.709", "O 5.519 12.231 10.914", "O 5.417 1.097 3.163", "O 0.853 7.590 7.109", "O 0.717 2.958 11.897", "O 2.381 0.353 6.876", "O 0.979 4.893 9.500", "O 11.755 5.774 4.671", "O 3.072 2.995 4.454", "O 4.954 6.097 8.725", "O 1.265 7.431 11.831", "O 5.619 10.755 2.662", "O 3.008 0.558 9.472", "O 11.428 0.186 3.455", "O 5.076 1.188 6.158", "O 3.378 9.436 10.227", "O 4.798 11.877 8.237", "O 12.569 12.248 6.173", "O 2.629 0.206 2.068", "O 3.289 1.349 12.069", "O 8.589 9.544 1.604", "O 0.187 2.214 1.728", "O 12.675 2.019 6.762", "O 1.806 7.027 4.277", "O 0.639 10.832 3.770", "O 6.079 10.820 5.810", "O 5.501 5.551 0.104", "O 11.022 3.230 10.370", "O 9.359 4.162 2.771", "O 10.965 1.432 12.385", "O 9.094 8.541 9.990", "O 7.164 0.258 0.497", "O 10.018 7.129 2.527", "O 5.706 2.732 0.252", "O 4.610 11.933 0.630", "O 5.916 7.898 5.841", "O 11.473 9.216 7.278", "O 0.957 4.971 2.567", "O 1.233 4.430 6.072", "O 0.223 9.661 12.685", "O 3.818 8.840 4.133", "O 7.387 7.537 11.950", "O 1.063 1.016 4.621", "O 9.656 4.280 5.784", "O 3.989 8.841 7.596", "O 6.428 7.410 1.748", "O 3.375 2.723 7.779", "O 4.340 7.134 11.200", "O 7.619 6.507 7.254", "O 0.693 2.075 9.412", "O 1.452 10.047 6.276", "O 2.589 3.026 1.447", "O 6.465 4.106 7.517", "O 3.718 11.835 4.261", "O 2.514 10.255 1.718", "O 8.846 1.516 2.695", "O 8.546 0.855 10.264", "O 9.740 7.388 5.544", "O 8.880 5.642 12.832", "O 7.764 12.245 4.365", "O 9.938 12.268 1.185", "O 3.300 6.250 6.414", "O 11.543 2.755 4.387", "O 5.965 3.834 2.533", "O 7.488 10.753 9.080", "O 12.426 9.168 10.120", "O 11.963 4.739 0.492", "O 7.619 6.228 4.414", "O 5.037 4.896 4.952", "O 11.352 9.961 2.033", "O 11.475 6.534 10.823", "O 8.149 9.323 6.955", "O 3.666 4.049 10.517", "O 8.694 2.946 12.560", "O 10.078 10.782 4.617", "O 7.862 8.965 4.245", "O 0.307 11.961 1.099", "O 0.869 8.260 2.003", "O 8.867 2.677 8.170", "O 5.742 9.451 12.400"], "greatest_shear_stress_from_being_held_cubic_GPa": 2.1}, "network_in_r²SCAN": {"percent_of_atoms_by_their_number_of_bonds": {"In": {"4": 2, "5": 40, "6": 58}, "Sb": {"5": 20, "6": 80}, "O": {"2": 3, "3": 58, "4": 39}}, "bonds'_quartiles_Å": {"In–O": [2.109, 2.168, 2.234], "Sb–O": [1.946, 1.987, 2.017]}, "percent_of_linked_polyhedra_that_share": {"a corner": 68, "an edge": 31, "a face": 1}, "radius_of_a_cell's_widest_void_to_the_nuclei_Å": 2.4, "Bragg_strength": 0.19, "percent_of_crystal-like_atoms": 6, "mean_Bader_charges_e": {"In": 1.96, "Sb": 3.04, "O": -1.28}}, "edge_states_in_HSE06": {"highest_filled": {"atoms_that_it_is_spread_over": 10, "percent_on": {"In": 6, "Sb": 0, "O": 94}}, "lowest_empty": {"atoms_that_it_is_spread_over": 144, "percent_on": {"In": 38, "Sb": 8, "O": 54}}}, "warnings_on_these_values": ["permittivities: soft_polar_mode", "DD-PBE0's ε∞: coarse_field_mesh"], "values": {"gap, in eV": {"r²SCAN": 1.18, "TASK": 2.05, "HSE06": 2.13, "HISS": 3.06, "DD-PBE0": 2.82, "DD-RSH-CAM": 3.53}, "valence edge against a reference at the O atoms, in eV": {"r²SCAN": -10.4, "TASK": -10.93, "HSE06": -11.11, "HISS": -12.13, "DD-PBE0": -11.52, "DD-RSH-CAM": -12.23}, "conduction edge against a reference at the O atoms, in eV": {"r²SCAN": -9.22, "TASK": -8.88, "HSE06": -8.98, "HISS": -9.07, "DD-PBE0": -8.7, "DD-RSH-CAM": -8.71}, "electron's effective mass, in m₀": {"r²SCAN": 0.208, "TASK": 0.258, "HSE06": 0.227}, "optical permittivity ε∞": {"r²SCAN": 4.39, "DD-PBE0": 3.97}, "ions' part of the static permittivity": {"r²SCAN": 11.9}, "density, in g/cm³": {"r²SCAN": 6.7}, "mean In–O bond, in Å": {"r²SCAN": 2.184}, "mean Sb–O bond, in Å": {"r²SCAN": 1.99}, "mean number of bonds of In": {"r²SCAN": 5.56}, "mean number of bonds of Sb": {"r²SCAN": 5.8}, "mean number of bonds of O": {"r²SCAN": 3.36}}, "ageing_in_r²SCAN": {"trials": 554, "distinct_lower_forms_found,_summed_over_their_rounds": 4, "lower_forms_taken": 1, "each_cell's_fall_in_energy_eV": [0.12], "like_trials_afterwards_at_random_sites": 24, "falls_of_over_0.04_eV_in_those": []}, "note_on_the_runs": "A run of the ageing, or of its test, holds up to about 50 relaxations, of which only the longest gives the steps and atoms below. A figure in a warning there is one run's.", "run_times": ["anneals by molecular dynamics, and relaxations with a learned potential, and not DFT, 3 runs (160 atoms): 92 to 477 s each on one shared H100.", "r²SCAN relaxation of the atoms and the volume, in our DFT code, 2 runs (160 atoms): 114 to 129 s each on 16 vCPUs (Intel Xeon).", "rough r²SCAN relaxations that age the cell, in our DFT code, 185 runs (159 to 161 atoms): 154 to 2,105 s each on 8 vCPUs (AMD EPYC, Intel Xeon).", "r²SCAN relaxations of the ageing's lower forms, in our DFT code (160 atoms): 285 s on 16 vCPUs (Intel Xeon).", "permittivities by perturbation theory, in r²SCAN and then DD-PBE0, in our DFT code (160 atoms): 89 s on one H100.", "single points in r²SCAN, TASK, HSE06, HISS, DD-PBE0, DD-RSH-CAM, with the search for lower states, in our DFT code (160 atoms): 179 s on one H100.", "effective masses by perturbation theory, in r²SCAN, TASK and HSE06, in our DFT code (160 atoms): 22 s on one H100.", "r²SCAN relaxations that test the cell's ageing, in our DFT code (159 atoms): 4,958 s on 16 vCPUs (Intel Xeon)."]}